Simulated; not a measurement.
{"formula": "OsSb2", "space_group": "Pnnm", "property": "relaxed structure and ground state", "method": {"name": "PBE", "program": "dft", "in_general": "The crystal is relaxed with density functional theory in a plane-wave PAW code, using PBE, a GGA functional, with spin. DFT starts from a learned potential's guess (PET-MAD or PET-OMat) where that lies near the starting structure, and from the starting structure too where the guess goes far. A few collinear magnetic orders are tried wherever a moment survives, and the relaxation keeps the starting symmetry unless such an order lowers it. All this is at 0 K, for perfectly ordered crystals, without zero-point energy, spin–orbit coupling, a Hubbard U or long-range dispersion forces."}, "values": {"volume_Å3_per_atom": 22.06, "density_g_per_cm3": 10.88, "formation_energy_eV_per_atom": 0.012, "band_gap_eV": 0.35, "least_direct_gap_eV": 0.76, "magnetic_order": "none"}, "structure": {"cell": {"a": 6.014, "b": 6.764, "c": 3.255}, "sites": [["Os", "2a", 0, 0, 0], ["Sb", "4g", 0.1816, 0.3579, 0]], "relaxed_in": "PBE", "starting_structure": "a measured one from the Crystallography Open Database", "before_relaxation": {"space_group": "Pnnm", "cell": {"a": 5.938, "b": 6.696, "c": 3.204}, "sites": [["Os", "2a", 0, 0, 0], ["Sb", "4g", 0.1804, 0.3589, 0]]}}, "measured": ["Measured at 298 K: a = 5.938 Å, b = 6.696 Å and c = 3.204 Å (Bugaris et al., Inorganic Chemistry, 2014; COD 4340967). The relaxed volume is 3.9% larger. In the measured cell, the relaxed fractional coordinates put every atom within 0.01 Å of its measured place."], "notes_on_the_results": {"notes": ["Relaxed OsSb₂: space group Pnnm, 6 atoms in the primitive cell, 22.06 Å³ per atom, 10.88 g/cm³", "Neighbours: Os has 6 Sb (2 at 2.66 and 4 at 2.69 Å) and 2 Os at 3.25 Å. Sb has 3 Os (1 at 2.66 and 2 at 2.69 Å) and 1 Sb at 2.91 Å.", "Formation energy: 0.012 eV per atom, from hcp Os (space group P6_3/mmc) and rhombohedral Sb (space group R-3m).", "Magnetism: no moments survive from a start with parallel spins.", "Band gap (PBE): 0.35 eV, indirect, from the zone-boundary point k = (0.5, 0.5, 0.5) to a point near k = (0, 0, 0.26). The least direct gap is 0.76 eV, at a point near k = (0, 0.25, 0.26). Here k is in the reciprocal axes of the conventional cell."]}, "run_times": {"this_calculation": ["PBE single point, 3 runs (6 atoms): from 6 s (72 k-points, spin-polarised) to 10 s (320 k-points) on 4 vCPUs (Intel Xeon), summing to 25 s.", "PBE relaxation (6 atoms, 144 k-points, 6 steps): 10 s on 4 vCPUs (Intel Xeon).", "PBE single point with band energies, 3 runs (6 atoms, 168 k-points): from 5 s (bands at 7 k-points) to 12 s (bands at 178 k-points) on 4 vCPUs (Intel Xeon), summing to 25 s.", "Together these used 4.0 vCPU-minutes."]}}